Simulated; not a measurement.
{"reaction": "[Hg(C₂H₃O₂)(H₂O)₃]⁺ ⇌ [Hg(C₂H₃O₂)(OH)(H₂O)₂] + H⁺", "what": "Loss of a proton from Hg(II) with 1 × acetate, at a net charge of +1", "ligand": {"name": "acetate", "as_a_neutral_molecule": "C₂H₄O₂", "SMILES_without_its_movable_protons,_and_with_its_donors_numbered": "[O-:1]C(C)=[O:2]"}, "about": "An equilibrium in water at 25 °C and infinite dilution, of the sort that decides what wet etches, cleans and polishes dissolve and keep in solution. A complex here has one central atom, and is given in its lowest form found, with whatever number of bound waters that has. Ions and ligands are crossed to fill series, so many of these species would really precipitate, polymerise or react further, or form too slowly to be seen, and none of that is considered.", "series": ["Loss of a proton from M(II) with 1 × acetate, at a net charge of +1", "Loss of a proton from Hg(II) with 1 × L, at a net charge of +1", "Loss of a proton from Hg(II) with n × acetate, at a net charge of +2 − n", "Loss of a proton from Hg(II) with 1 × acetate, at a net charge of q"], "method": {"solvent": "There are two models of the water, both inside a continuum. The fuller one gives each solute 12 explicit outer waters, beyond any that are bound to its centre. The other has no outer waters. The continuum has no hydrogen bonds, and hydrates small or highly charged ions too weakly, so without outer waters a reaction that neutralises charge is often too favourable by many powers of ten.", "structures": "The learned potential OrbMol-v2, with a cheap continuum and corrections from DFT, searched the number of bound waters, the donors, the protons' places, the shape and the conformation. The lowest forms were then relaxed in B3LYP-D4 by PySCF, in C-PCM water with SMD's radii, with def2-SVP on H to F, def2-TZVP on heavier atoms (less the main groups' f functions), and diffuse functions on N, chalcogens and halogens. They were ranked by their free energy in ωB97M-V, the main method, less 8 kJ/mol for each bound water, which is our estimate of its gain from outer waters. The lowest was given outer waters, as were any close second and any likely form with one or two more bound waters, which may last only among outer ones. The lowest of those was then taken, by that method and the potential's vibrations, or by DFT's own where those were in doubt. It's used in every method. The model with no outer waters uses the form from which that cluster was begun, which needn't be its own lowest. Except under its clusters, a species is described below as it is with no outer waters.", "outer_waters": "The learned potential searched about 250 arrangements of the outer waters on that form, and B3LYP-D4 relaxed the whole of the likeliest cluster in which the solute keeps its protons and ligands. Its vibrations are from one-sided differences of DFT's forces, less the potential's estimate of their anharmonic error. A solute X has the chemical potential of X(H₂O)₁₂, less that of (H₂O)₁₂ at a twelfth of the liquid's concentration. One minimum so stands for the liquid's many arrangements. Bound waters may come off as it relaxes, which leaves more than 12 outer ones, and those further ones are subtracted at water's own chemical potential. The solute's conformation isn't searched again among the waters, so it may keep an inner hydrogen bond that they would really open. A free ligand, or an ion with only water's ligands, usually has the mean of two or three independent searches. Any CCSD(T) value with outer waters is ωB97M-V's, plus what CCSD(T) changes in the reaction without them, in which each proton is for this counted as H₃O⁺ less H₂O. There is none if a species has another form among the waters.", "free_energies": "All methods share the terms for nuclear motion: a rigid rotor with B3LYP-D4's unscaled harmonic vibrations, from differences of its forces, with Grimme's free-rotor entropy for modes under about 100 cm⁻¹. Small imaginary wavenumbers, which waters' nearly free turns often give, count as real. The terms include the spin's multiplicity and the symmetry number, which for a complex and its clusters is that of its donors on the nearest ideal polyhedron, halved if it's chiral and its ligand isn't. A linear complex has the whole molecule's, if that is larger. Other forms, conformers and orbital degeneracy aren't counted. Solutes are at 1 mol/L, and water is the pure liquid.", "energies": "Final energies are single points by PySCF, in the def2-TZVPD basis with density fitting, in SMD's continuum of water at 25 °C, with SMD18's radii for Br and I and at least 2 Å for each metal. Elements past Kr have def2's scalar-relativistic core potentials, and there is no other relativity, no spin–orbit coupling and no counterpoise correction. The second continuum is C-PCM, with 1.2 times the van der Waals radii (1.32 Å for H, and at least 2.4 Å for metals) and no surface tensions. The values in a vacuum are on the same structures. There most ions with two or more negative charges don't bind their last electrons, which only the basis holds in. CCSD(T) is a composite estimate of its basis limit in a vacuum, with ωB97M-V's solvation energy added: Hartree–Fock in quadruple zeta, MP2's correlation extrapolated from triple and quadruple zeta (both by PySCF), and Psi4's DLPNO-CCSD(T) less its local MP2 in triple zeta, with its normal cut-offs, but for a tight one on pairs and looser ones on triples. The bases are jun-cc-pV(n+d)Z for H, B to F and Al to Cl, cc-pwCVnZ for the d block, and aug-cc-pwCVnZ less its highest diffuse shell for the heavier p block, with core potentials from Cu on. The d block's outer cores and the heavier p block's d shells are correlated, and other cores are frozen. On 14 small reactions of ours, the local approximation was 0.014 eV (0.6% of their mean size) from canonical CCSD(T) on average, and at most 0.04 eV (3%), and bound every complex a little too weakly.", "water": "With outer waters, a water molecule's chemical potential is the step from (H₂O)₁₂ to (H₂O)₁₃, by the means of about 16 searches of each. Without them, it's that of one molecule in the continuum, at 55.34 mol/L.", "protons": "With outer waters, the proton's chemical potential is calculated, as the step from (H₂O)₁₂ to H⁺(H₂O)₁₂. Without them it isn't calculated: its hydration free energy is −1112.5 kJ/mol, which Tissandier and colleagues derived from measurements (as given by Kelly, Cramer and Truhlar, J. Phys. Chem. B 111, 408).", "properties": "Charges, spins and Wiberg's bond orders are of ωB97M-V's orbitals in SMD, in intrinsic atomic orbitals that are built on the free atoms' Hartree–Fock orbitals. The frontier levels are that calculation's too, where the lowest empty one is often a diffuse state, and the dipole is about the centre of mass.", "tests": "Of 464 species that were searched again with twice the starts, 13 came out over 14 kJ/mol lower with outer waters, which is 2.5 powers of ten in a constant, and 13 as much higher. The largest fall was 25 kJ/mol. Of 925 searches of outer waters on ions that had several, 1 ended over 25 kJ/mol above their middle one, or the lower of two. Such a stray is left out, but wouldn't be noticed in a complex with a ligand, which nearly always has only one. In 189 reactions with no outer waters, ωB97M-V/def2-QZVPPD was 2.9 kJ/mol from the main method on average (4.2% of their free energies' mean size). In 189 reactions with no outer waters, ωB97M-V by Psi4 was 0.9 kJ/mol from the main method on average (1.3% of their free energies' mean size).", "runs": "The runs below include those on rival forms, whose warnings needn't apply to the forms that are used."}, "doubts": ["Some of these results are doubtful; see the notes after them."], "results": [{"model": "with 12 outer waters", "equation": "[Hg(C₂H₃O₂)(H₂O)₃]⁺ ⇌ [Hg(C₂H₃O₂)(OH)(H₂O)₂] + H⁺", "known_error": "Against 183 pKa values of complexes and oxoacids that were measured, or follow from measured constants, ωB97M-V's values with 12 outer waters were 1.6 powers of ten off on average (26% of their mean size), with a mean error of −0.3. The other methods' average misses were: PBE0-D3(BJ) 2.2, r²SCAN-D4 2.6, CCSD(T) 2.1 (on 81). Between like-charged cases that differ only in the ion or the ligand, the 1548 changes were off by 55% of their measured mean size, and 90% of the 1221 of a power of ten or more had the right sign. Within one oxidation state, the 563 changes were off by 80% of their measured mean size, and 85% of the 362 of a power of ten or more had the right sign. The check of ωB97M-V, whose marks were 2 powers of ten, 50% and 85%, was missed. For the 50 with this case's charges, the mean error was −0.1, with a standard deviation of 2.5. For the 3 with this ion, the mean error was +0.3. Too few have this ligand to give an error for those.", "scatter": "Independent searches of one solute's outer waters scatter by about 6 kJ/mol, which here is a standard deviation of about 1.4 in the value.", "pKa": {"ωB97M-V": 3.4, "PBE0-D3(BJ)": 0.7, "r²SCAN-D4": 0.2}, "agreement": "The 3 methods agree in sign, and span 3.2, or 94% of ωB97M-V's value. They share the structures and the model of the water, whose errors aren't in that spread."}, {"model": "with no outer waters", "equation": "[Hg(C₂H₃O₂)(H₂O)₃]⁺ ⇌ [Hg(C₂H₃O₂)(OH)(H₂O)₂] + H⁺", "known_error": "Against 184 pKa values of complexes and oxoacids that were measured, or follow from measured constants, ωB97M-V's values with no outer waters were 3.7 powers of ten off on average (61% of their mean size), with a mean error of −1.6. The other methods' average misses were: PBE0-D3(BJ) 3.7, r²SCAN-D4 3.6, LC-ωPBE-D3(BJ) 3.8, CCSD(T) 4.3 (on 98). Between like-charged cases that differ only in the ion or the ligand, the 1583 changes were off by 91% of their measured mean size, and 87% of the 1256 of a power of ten or more had the right sign. Within one oxidation state, the 564 changes were off by 118% of their measured mean size, and 85% of the 363 of a power of ten or more had the right sign. The check of ωB97M-V, whose marks were 2 powers of ten, 50% and 85%, was missed. For the 50 with this case's charges, the mean error was −2.6, with a standard deviation of 3.1. For the 3 with this ion, the mean error was −1.8. Too few have this ligand to give an error for those.", "pKa": {"ωB97M-V": -1.6, "PBE0-D3(BJ)": -0.9, "r²SCAN-D4": -2.1, "LC-ωPBE-D3(BJ)": -0.1, "CCSD(T)": -2.0}, "agreement": "The 5 methods agree in sign, and span 2.0, or 125% of ωB97M-V's value. They share the structures and the model of the water, whose errors aren't in that spread.", "in_another_continuum": {"ωB97M-V in C-PCM": -5.0}}], "free_energy's_parts_kJ_per_mol": {"ωB97M-V energy in a vacuum": 921.7, "ωB97M-V SMD solvation": 240.6, "the protons' cited hydration": -1112.5, "B3LYP-D4 nuclear motion, with spin and symmetry": -59.1, "total with no outer waters": -9.3, "ωB97M-V change to the model with outer waters": 28.9, "total with 12 outer waters": 19.6}, "species": [{"species": "[Hg(C₂H₃O₂)(H₂O)₃]⁺", "spin": "singlet", "coordination_number": 5, "shape": "irregular, and nearest to trigonal bipyramidal", "bonds_to_the_centre": [{"donor": "carboxyl O of C₂H₃O₂", "B3LYP-D4_lengths_Å": [2.142, 2.787], "ωB97M-V_bond_orders": [0.34, 0.05]}, {"donor": "H₂O", "B3LYP-D4_lengths_Å": [2.318, 2.396, 2.399], "ωB97M-V_bond_orders": [0.15, 0.11, 0.11]}], "ωB97M-V_charges_e": {"Hg": 1.47, "C₂H₃O₂": -0.71, "H₂O, on average": 0.08}, "most_positive_proton": {"on": "O", "ωB97M-V_charge_e": 0.441, "B3LYP-D4_bond_length_Å": 0.973}, "ωB97M-V_levels_eV": {"highest filled": -10.437, "lowest empty": -0.37}, "ωB97M-V_dipole_D": 11.92, "ωB97M-V_SMD_solvation_energy_kJ_per_mol": -353.4, "CCSD_T1_diagnostic": 0.0167, "B3LYP-D4_zero_point_energy_kJ_per_mol": 321.1, "symmetry_number": 1, "searched": {"relaxations by the learned potential": 176, "constitutions ranked by DFT": 20, "forms that DFT began to relax": 9}, "other_forms": [{"form": "[Hg(C₂H₃O₂)(H₂O)₅]⁺", "spin": "singlet", "shape": "octahedral", "donors": {"carboxyl O of C₂H₃O₂": 1, "H₂O": 5}, "free_energy_above_it_with_no_outer_waters_kJ_per_mol": {"ωB97M-V": 9.8, "PBE0-D3(BJ)": 12.7, "r²SCAN-D4": 4.3, "LC-ωPBE-D3(BJ)": 18.4}}, {"form": "[Hg(C₂H₃O₂)(H₂O)₄]⁺", "spin": "singlet", "shape": "square pyramidal", "donors": {"carboxyl O of C₂H₃O₂": 1, "H₂O": 4}, "free_energy_above_it_with_no_outer_waters_kJ_per_mol": {"ωB97M-V": 7.1, "PBE0-D3(BJ)": 6.2, "r²SCAN-D4": 4.2, "LC-ωPBE-D3(BJ)": 9.6}}], "B3LYP-D4_harmonic_wavenumbers_cm⁻¹": "51i 18 31 39 43 64 67 77 89 97 106 125 227 231 264 307 464 470 496 528 539 556 611 617 691 954 1017 1047 1323 1374 1410 1425 1567 1570 1576 1615 3051 3136 3174 3728 3738 3740 3804 3815 3817", "B3LYP-D4_atoms_Å": "Hg 0.000 0.000 0.000; O -1.571 -1.457 -0.012; C -2.324 -1.210 -1.044; C -3.511 -2.128 -1.207; O -2.086 -0.279 -1.827; H -4.208 -1.957 -0.371; H -3.183 -3.177 -1.155; H -4.023 -1.935 -2.157; O 0.790 1.871 -1.118; O 2.306 -0.644 0.139; O 0.339 1.353 1.949; H 0.445 1.885 -2.028; H 1.757 1.819 -1.212; H 2.383 -1.613 0.161; H 2.666 -0.345 0.992; H 0.300 0.804 2.750; H 1.238 1.723 1.941", "forms_compared_with_outer_waters": {"about": "Each is from its own search, and as DFT left it. Their free energies are by ωB97M-V and the learned potential's vibrations, and are unsure by about 10 kJ/mol. ", "forms": [{"form": "[Hg(C₂H₃O₂)(H₂O)₃]⁺", "spin": "singlet", "shape": "tetrahedral", "donors": {"carboxyl O of C₂H₃O₂": 1, "H₂O": 3}, "free_energy_kJ_per_mol": 0}, {"form": "[Hg(C₂H₃O₂)(H₂O)₅]⁺", "spin": "singlet", "shape": "octahedral", "donors": {"carboxyl O of C₂H₃O₂": 1, "H₂O": 5}, "free_energy_kJ_per_mol": 5}]}, "its_clusters_with_outer_waters": [{"its_form_in_this_cluster": {"form": "[Hg(C₂H₃O₂)(H₂O)₃]⁺", "spin": "singlet", "shape": "tetrahedral", "donors": {"carboxyl O of C₂H₃O₂": 1, "H₂O": 3}}, "hydrogen_bonds_given_to_the_outer_waters": 6, "hydrogen_bonds_taken_from_them": 4, "ωB97M-V_charge_on_them_e": 0.28, "B3LYP-D4_bonds_to_the_centre_Å": {"carboxyl O of C₂H₃O₂": [2.171], "H₂O": [2.271, 2.281, 2.449]}, "ωB97M-V_chemical_potential_less_that_with_no_outer_waters_kJ_per_mol": -15.4}], "the_first_cluster's_B3LYP-D4_atoms_Å": "Hg 0.000 0.000 0.000; O -1.472 -1.581 -0.214; C -2.361 -1.389 -1.146; C -3.410 -2.467 -1.250; O -2.334 -0.407 -1.902; H -3.871 -2.636 -0.266; H -2.919 -3.406 -1.550; H -4.175 -2.199 -1.989; O 0.815 1.559 -1.437; O 1.941 -1.474 0.244; O 0.384 1.220 1.889; H 0.636 1.153 -2.322; H 1.810 1.610 -1.320; H 1.550 -2.355 0.051; H 2.282 -1.467 1.175; H 0.278 0.534 2.611; H 1.362 1.425 1.871; O 3.423 1.593 -0.964; H 3.700 0.717 -1.321; H 3.979 2.279 -1.406; O 0.506 -3.548 -0.927; H -0.300 -3.035 -0.725; H 0.854 -3.146 -1.764; O 4.928 3.533 -2.205; H 4.551 4.418 -2.080; H 5.829 3.600 -1.850; O 3.041 1.538 1.753; H 3.474 2.305 2.197; H 3.265 1.594 0.792; O 1.508 -2.243 -3.136; H 0.929 -1.470 -3.318; H 2.334 -1.848 -2.783; O 0.807 -4.718 1.585; H 0.859 -4.419 0.652; H 1.676 -4.510 1.961; O -0.086 0.043 -3.505; H -0.937 -0.103 -3.034; H -0.322 0.347 -4.395; O 3.685 -1.018 -1.763; H 4.519 -1.504 -1.676; H 3.154 -1.244 -0.957; O 2.910 -0.999 2.715; H 3.108 -0.064 2.455; H 3.742 -1.383 3.028; O -1.097 -2.792 2.323; H -1.354 -2.441 1.447; H -0.432 -3.489 2.121; O 0.280 -0.799 3.642; H -0.219 -1.517 3.177; H 1.226 -1.005 3.479; O 4.198 3.639 3.100; H 5.166 3.661 3.034; H 3.914 4.511 2.781"}, {"species": "[Hg(C₂H₃O₂)(OH)(H₂O)₂]", "spin": "singlet", "coordination_number": 4, "shape": "distorted seesaw", "opposite_each_other": ["OH and carboxyl O of C₂H₃O₂"], "bonds_to_the_centre": [{"donor": "carboxyl O of C₂H₃O₂", "B3LYP-D4_lengths_Å": [2.073], "ωB97M-V_bond_orders": [0.33]}, {"donor": "OH", "B3LYP-D4_lengths_Å": [2.02], "ωB97M-V_bond_orders": [0.46]}, {"donor": "H₂O", "B3LYP-D4_lengths_Å": [2.729, 2.776], "ωB97M-V_bond_orders": ["under 0.03", "under 0.03"]}], "ωB97M-V_charges_e": {"Hg": 1.35, "C₂H₃O₂": -0.72, "OH": -0.66, "H₂O, on average": 0.02}, "most_positive_proton": {"on": "O", "ωB97M-V_charge_e": 0.419, "B3LYP-D4_bond_length_Å": 0.97}, "ωB97M-V_levels_eV": {"highest filled": -10.311, "lowest empty": 0.328}, "ωB97M-V_dipole_D": 6.8, "ωB97M-V_SMD_solvation_energy_kJ_per_mol": -112.8, "CCSD_T1_diagnostic": 0.0158, "B3LYP-D4_zero_point_energy_kJ_per_mol": 283.3, "symmetry_number": 1, "searched": {"relaxations by the learned potential": 176, "constitutions ranked by DFT": 16, "forms that DFT began to relax": 9}, "other_forms": [{"form": "[Hg(C₂H₃O₂)(OH)(H₂O)]", "spin": "singlet", "shape": "T-shaped", "donors": {"carboxyl O of C₂H₃O₂": 1, "OH": 1, "H₂O": 1}, "free_energy_above_it_with_no_outer_waters_kJ_per_mol": {"ωB97M-V": -8.2, "PBE0-D3(BJ)": -10.9, "r²SCAN-D4": -7.0, "LC-ωPBE-D3(BJ)": -11.1}}, {"form": "[Hg(C₂H₃O₂)(OH)]", "spin": "singlet", "shape": "linear", "donors": {"carboxyl O of C₂H₃O₂": 1, "OH": 1}, "free_energy_above_it_with_no_outer_waters_kJ_per_mol": {"ωB97M-V": -14.1, "PBE0-D3(BJ)": -19.0, "r²SCAN-D4": -11.3, "LC-ωPBE-D3(BJ)": -20.1}}], "B3LYP-D4_harmonic_wavenumbers_cm⁻¹": "23 29 36 40 42 52 60 82 85 92 118 126 147 168 244 251 274 277 281 506 547 613 697 904 950 1017 1047 1314 1375 1411 1425 1572 1575 1640 3049 3132 3171 3764 3766 3774 3842 3845", "B3LYP-D4_atoms_Å": "Hg 0.000 0.000 0.000; O 0.195 -2.628 1.401; C 0.429 -2.844 0.208; C 0.765 -4.215 -0.325; O 0.417 -1.905 -0.703; H 1.794 -4.206 -0.717; H 0.679 -4.971 0.466; H 0.096 -4.465 -1.162; O -0.521 1.862 0.584; O 1.009 0.834 -2.395; O 2.652 0.075 0.817; H 1.335 1.738 -2.266; H -1.059 1.764 1.387; H 3.083 -0.608 0.280; H 3.021 0.909 0.485; H 1.809 0.312 -2.562", "its_clusters_with_outer_waters": [{"hydrogen_bonds_given_to_the_outer_waters": 5, "hydrogen_bonds_taken_from_them": 5, "ωB97M-V_charge_on_them_e": -0.04, "B3LYP-D4_bonds_to_the_centre_Å": {"carboxyl O of C₂H₃O₂": [2.072], "OH": [2.021], "H₂O": [2.699, 2.76]}, "ωB97M-V_chemical_potential_less_that_with_no_outer_waters_kJ_per_mol": 6.4}], "the_first_cluster's_B3LYP-D4_atoms_Å": "Hg 0.000 0.000 0.000; O -0.662 -2.859 0.811; C 0.327 -2.902 0.079; C 1.030 -4.182 -0.295; O 0.866 -1.828 -0.449; H 2.085 -4.124 0.014; H 0.547 -5.044 0.180; H 1.015 -4.300 -1.389; O -0.879 1.781 0.375; O 1.168 1.022 -2.208; O 2.302 0.678 1.363; H 1.636 1.824 -1.869; H -1.465 1.734 1.170; H 3.072 0.549 0.750; H 2.111 1.639 1.388; H 1.851 0.334 -2.359; O 2.863 -1.202 -2.186; H 3.131 -1.844 -2.860; H 2.196 -1.652 -1.618; O -1.832 3.950 -0.917; H -1.152 4.281 -1.542; H -1.468 3.099 -0.569; O -0.242 2.268 -4.185; H 0.286 1.718 -3.552; H 0.211 2.180 -5.037; O 2.186 3.430 -1.342; H 1.556 3.973 -1.870; H 1.869 3.480 -0.409; O -2.378 2.197 2.626; H -2.340 3.153 2.396; H -1.662 2.053 3.290; O 4.777 2.683 -1.652; H 5.361 3.300 -1.187; H 3.869 3.063 -1.560; O 0.161 4.588 -2.811; H 0.188 5.388 -3.358; H 0.002 3.832 -3.433; O -0.342 1.635 4.418; H 0.175 0.863 4.075; H 0.300 2.358 4.478; O 4.369 0.261 -0.358; H 4.564 1.118 -0.807; H 3.940 -0.291 -1.048; O 1.015 -0.532 3.420; H 1.634 -0.918 4.058; H 1.581 -0.167 2.696; O -2.269 4.839 1.648; H -2.060 4.638 0.701; H -1.511 5.347 1.971; O 1.209 3.235 1.192; H 0.358 2.770 0.948; H 0.972 3.944 1.807"}], "notes_on_the_results": {"doubts": ["[Hg(C₂H₃O₂)(H₂O)₃]⁺: In a cluster with outer waters: It has an imaginary wavenumber of 127i cm⁻¹, which was counted as real, so it may not be a minimum."]}, "run_times": ["a search by a learned potential (OrbMol-v2, with a cheap continuum), with single points and forces by B3LYP-D4 in C-PCM water in PySCF, 2 runs (22 to 23 atoms): 394 to 583 s each on 8 vCPUs (AMD EPYC, Intel Xeon).", "relaxation of the likeliest forms by B3LYP-D4 in C-PCM water, in PySCF, 3 runs (16 to 23 atoms): 672 to 893 s each on 8 vCPUs (AMD EPYC).", "a search by a learned potential (OrbMol-v2, with a cheap continuum), with single points by B3LYP-D4 in C-PCM water in PySCF (3 atoms): 18 s on 8 vCPUs (AMD EPYC).", "relaxation of the likeliest forms by B3LYP-D4 in C-PCM water, in PySCF (3 atoms): 17 s on 4 vCPUs (AMD EPYC).", "vibrations by B3LYP-D4 in C-PCM water, in PySCF, 3 runs (3 to 13 atoms): 5 to 331 s each on 4 vCPUs (AMD EPYC, Intel Xeon).", "def2-TZVPD single points in PySCF, in four functionals in SMD water, and in ωB97M-V also in C-PCM and a vacuum, 10 runs (3 to 23 atoms): 11 to 949 s each on 4 vCPUs (AMD EPYC, Intel Xeon).", "vibrations by B3LYP-D4 in C-PCM water, in PySCF, 5 runs (16 to 23 atoms): 207 to 936 s each on 16 vCPUs (AMD EPYC, Intel Xeon).", "a search of outer waters by a learned potential (OrbMol-v2, with a cheap continuum), 4 runs (49 to 59 atoms): 811 to 1,275 s each on 32 vCPUs (AMD EPYC, Intel Xeon).", "relaxation with outer waters by B3LYP-D4 in C-PCM water, in PySCF, 4 runs (49 to 59 atoms): 644 to 1,030 s each on 16 vCPUs (AMD EPYC).", "def2-TZVPD single points in PySCF, in three functionals in SMD water (59 atoms): 776 s on 32 vCPUs (AMD EPYC).", "def2-TZVPD single points in PySCF, in three functionals in SMD water, 3 runs (49 to 53 atoms): 834 to 1,257 s each on 16 vCPUs (AMD EPYC, Intel Xeon).", "vibrations with outer waters by B3LYP-D4 in C-PCM water, in PySCF, 4 runs (52 to 53 atoms): 2,016 to 3,803 s each on 32 vCPUs (AMD EPYC, Intel Xeon).", "a search for forms with more bound waters by a learned potential (OrbMol-v2, with a cheap continuum), with single points by B3LYP-D4 in C-PCM water in PySCF (22 atoms): 131 s on 8 vCPUs (AMD EPYC)."]}